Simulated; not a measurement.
{"formula": "Y3Au", "space_group": "Pnma", "property": "surface energy and work function", "of": {"face": "(1 0 0)", "termination": "Y, with Au at 0.60 Å beneath it as cut"}, "method": {"name": "r²SCAN on a slab", "program": "dft", "known_error": "In our r²SCAN tests on four faces of Fe and Ni, work functions were 0.25 to 1.0 eV too low, and Fe's mean surface energy matched measurement; other magnets' are untested."}, "notes": ["The slab was started in the crystal's magnetic order, and no other was tried at the face.", "The surface stress is rough: in our test on one face of a metal, it went from 0.8 to 1.9 N/m with the mesh and the thickness.", "The cut breaks 21.4 Y–Y (3.61 to 3.75 Å) and 9.2 Y–Au (2.92 Å) bonds per nm², for the two new faces together.", "The slab is bare and stoichiometric. A learned potential (PET-OMat) chose its cut and starting positions, from which r²SCAN relaxed it. A reconstruction may have been missed, and no other thickness was tried.", "The values leave out spin–orbit coupling."], "caution": "The crystal's structure or ground state is in some doubt; see the notes after the results.", "values": {"surface_energy_J_per_m2": 1.1, "work_function_eV": 3.2, "tensile_surface_stress_averaged_over_directions_N_per_m": 1.1, "outer_atoms_move_out_from_slab_middle_A": {"Y": -0.28}}, "structure": {"cell": {"a": 7.11, "b": 9.91, "c": 6.605}, "sites": [["Y", "4c", 0.021, 0.25, 0.1313], ["Y", "8d", 0.1834, 0.0596, 0.6836], ["Au", "4c", 0.3946, 0.25, 0.9485]], "relaxed_in": "r²SCAN", "starting_structure": "a calculated one from the Alexandria database", "slab": {"atoms": 32, "thickness_A": 14.2, "surface_cell": {"a": 6.6, "b": 9.91, "gamma": 90.0}}}, "ground_state": {"method": "r²SCAN", "program": "dft", "energy_above_hull_meV_per_atom": 23, "magnetic_order": "ferromagnetic"}, "notes_on_the_results": {"notes": ["Another cut of this face gives 1.17 J/m².", "The remaining notes are on the crystal's structure and ground state.", "DFT often gives a metal weak moments that the real one lacks, so this one's may not be real."]}, "run_times": {"this_property": ["The learned potential PET-OMat, first guess at the structure, which DFT may not use (16 atoms): 8 s on 4 vCPUs (AMD EPYC).", "The learned potential PET-OMat, screening and relaxations of candidate slabs, 3 runs (at most 96 atoms): from 54 s (1 face) to 2.9 min (14 faces) on 16 vCPUs, summing to 5.1 min.", "r²SCAN relaxation in a fixed cell, 4 runs (32 atoms, spin-polarised, cell with vacuum): from 3.8 min to 5.9 min (both of those: 24 k-points, 6 steps) on 16 vCPUs, summing to 18 min.", "r²SCAN single point (32 atoms, 72 k-points, spin-polarised, cell with vacuum): 11 s on one H100 GPU.", "r²SCAN single point, 5 runs (spin-polarised): from 88 s (16 atoms, 540 k-points) to 6.8 min (32 atoms, 54 k-points, cell with vacuum) on 16 vCPUs, summing to 17 min.", "r²SCAN single point (16 atoms, 504 k-points, spin-polarised): 12 min on 4 vCPUs (Intel Xeon Platinum 8259CL).", "Together these used 12 vCPU-hours and 11 s of an H100.", "These runs were for 4 cuts of its faces together."]}}